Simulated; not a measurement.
{"formula": "PaPuMoO6", "space_group": "P-31c", "property": "effective masses", "method": {"name": "r²SCAN without spin–orbit coupling or phonons, as the bare bands' conductivity masses, averaged over each edge's carriers at 300 K", "program": "The DFT code and BoltzTraP2 26.3.1"}, "notes": ["A carrier's mass is the harmonic mean over directions.", "The distance to the next band is the least at one k-point, among the states within 0.1 eV of the edge.", "A density-of-states mass is that of one band with both spins which would hold as many carriers.", "The moments are held in their order, which a real crystal may have lost at 300 K. Another order, even of nearly the same energy, can halve or double a heavy mass.", "In reality an actinide's 5f bands are much changed by spin–orbit coupling and by correlation, which are left out, so the figures for any edge that is made of them are only a rough guide.", "Coordinates of k are in the reciprocal axes of the conventional cell.", "The remaining notes are on the crystal's structure and ground state.", "Few compounds of Pa have been made, so a missing competing phase is likelier than usual.", "A partly filled 5f shell has several states in r²SCAN, and a calculation can end in one that is up to 0.1 eV per atom above the lowest, with another gap and another ranking of the magnetic orders.", "r²SCAN puts the filled 5f levels of plutonium too high and the empty ones too low, so the real gap may be much wider than r²SCAN's, as it was by 1.5 to 2 eV in our tests of three dioxides.", "The ground state's two gaps alone don't show whether spin–orbit coupling has inverted the bands.", "r²SCAN can choose the wrong magnetic order, or give one to a crystal that really has none."], "caution": "Some of these results are doubtful; see the notes after them.", "values": {"electron_mass_mₑ": 3.5, "electron_masses_by_direction_mₑ": {"in the ab plane": 4.5, "along c": 2.3}, "electron_density_of_states_mass_mₑ": 2.0, "effective_density_of_conduction_states_at_300_K_per_cm3": 7.2e+19, "conduction_bottom_at": "Γ", "distance_to_the_next_conduction_band_of_its_spin_eV": 0.03, "distance_to_the_conduction_bottom_of_the_other_spin_eV": 0.84, "hole_mass_mₑ": 4.4, "hole_masses_by_direction_mₑ": {"in the ab plane": 8.7, "along c": 2.2}, "hole_density_of_states_mass_mₑ": 8.2, "effective_density_of_valence_states_at_300_K_per_cm3": 5.9e+20, "valence_top_at": "M", "distance_to_the_next_valence_band_of_its_spin_eV": 0.01, "distance_to_the_valence_top_of_the_other_spin_eV": 2.47}, "structure": {"cell": {"a": 5.506, "c": 9.821}, "sites": [["Pa", "2c", "1/3", "2/3", 0.25], ["Pu", "2b", 0, 0, 0], ["Mo", "2d", "2/3", "1/3", 0.25], ["O", "12i", 0.0169, 0.3505, 0.6357]], "relaxed_in": "r²SCAN", "starting_structure": "a calculated one from the Alexandria database"}, "ground_state": {"method": "r²SCAN", "program": "dft", "energy_above_hull_meV_per_atom": 189, "magnetic_order": "ferromagnetic"}, "notes_on_the_results": {"notes": ["HSE06 puts the valence top near k = (0.25, 0, 0), so the holes' masses may differ from these.", "The gap of these bands, 0.12 eV, is well under HSE06's, 0.92, but HSE06 can overstate the gaps of such compounds, so either may be the nearer.", "The real crystal may be a metal, without these band edges.", "The remaining notes are on the crystal's structure and ground state.", "The ground state's moments on plutonium are the spins alone, without the orbital moments that spin–orbit coupling brings. The real moments on plutonium, and their order, may be quite different, or they may vanish."], "on_the_method": {"known_error": "We have no test on magnets or on bands as narrow as its electrons' and holes', whose masses depend strongly on the functional, and whose real carriers often hop as small polarons."}}, "run_times": {"this_property": ["r²SCAN single point with band energies, 6 runs (18 atoms, 192 k-points, spin-polarised): from 37 s (bands at 1 k-point) to 73 s (bands at 84 k-points) on 16 vCPUs, summing to 5.6 min.", "BoltzTraP2, band interpolation and Boltzmann transport (18 atoms, 10 bands, 335 irreducible k-points): 11 s on 4 vCPUs (AMD EPYC).", "Together these used 91 vCPU-minutes."]}}